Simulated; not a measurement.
{"formula": "YAuOTe", "space_group": "P4/nmm", "property": "Bader charges", "method": {"name": "r²SCAN, with Bader's analysis of the density", "program": "our DFT code", "known_error": "In our tests on over 100 crystals, our DFT code's and VASP's mean charges of an element differed by 0.01 e in the median, and by about 0.3 e at most, in perchlorates, where our DFT code's match a calculation with all the electrons."}, "notes": ["A Bader charge is not an oxidation state: in a salt it's usually smaller, and in an alloy it also counts how the atoms share the space.", "Our own script averages the atoms' charges, and gives any maximum of the density on a bond between two like atoms of a non-metal or metalloid to those atoms.", "The values leave out spin–orbit coupling.", "The remaining notes are on the crystal's structure and ground state.", "With spin–orbit coupling a gap in r²SCAN is usually too narrow, so it needn't be nearer the real one than the gap without."], "caution": "The crystal's structure or ground state is in some doubt; see the notes after the results.", "values": {"mean_charges_e": {"Y": 2.13, "Au": -0.05, "O": -1.44, "Te": -0.64}, "mean_basin_volumes_Å3": {"Y": 14.1, "Au": 20.9, "O": 13.4, "Te": 33.0}}, "structure": {"origin_choice": 2, "cell": {"a": 4.007, "c": 10.123}, "sites": [["Y", "2c", 0.25, 0.25, 0.3946], ["Au", "2a", 0.75, 0.25, 0], ["O", "2b", 0.75, 0.25, 0.5], ["Te", "2c", 0.25, 0.25, 0.7872]], "relaxed_in": "r²SCAN", "starting_structure": "a calculated one from the Open Quantum Materials Database"}, "ground_state": {"method": "r²SCAN", "program": "our DFT code", "energy_above_hull_meV_per_atom": 137, "magnetic_order": "none"}, "notes_on_the_results": {"notes": ["The remaining notes are on the crystal's structure and ground state.", "Without spin–orbit coupling, a narrow gap in r²SCAN of a compound of Sb, Te, Hg or Tl can be too wide as well as too narrow."]}, "run_times": {"this_property": ["Our DFT code, r²SCAN single point with Bader charges (8 atoms, 256 k-points): 19 s on 4 vCPUs (Intel Xeon)."]}}